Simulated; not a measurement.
{"material": "Hf0.5Zr0.5O2 with W on 12.5% of the cation sites and compensating vacancies on 6.25% of the cation sites, stress-free", "series": ["Hf0.5Zr0.5O2 with 2n W on cation sites and n cation vacancies, in a cell of 32 formula units, stress-free: the number n changes", "Fluorite oxides with 4 W on cation sites and 2 cation vacancies, in a cell of 32 formula units, stress-free: the host changes"], "method": "Plane-wave PAW DFT in our DFT code, with static nuclei, in a neutral periodic cell of 32 formula units, Zr14Hf12W4O64. Structures were searched with the learned potential PET-MAD, which also proposed the steps, and relaxed on r²SCAN+rVV10's forces at the k-point (¼, ¼, ¼). Values in r²SCAN, PBEsol and LDA are each relaxed again in that functional, on its own lattice, and HSE06's are single points on the r²SCAN+rVV10 structures. Energies, gaps and charges are taken on four k-points that include Γ, after a search for lower electronic states, which also tries spin in the main method, and in the others if the gap is narrow. A gap is between the last filled and the first empty level there, a defect's included. The smooth cutoff is centred at 570 eV, or 510 eV in HSE06. The cell's edges are free and its angles held. The polar phase's long axis is a, its polar and spacer layers alternate along b, and its polar axis is c. Space groups are those of the pure oxides. The starting state was tested for a plateau by relaxing its atoms further, towards 0.001 eV/Å, and then its cell if they moved, and any fall of over 0.5 meV per formula unit was kept. The reversed states and any minimum on a route weren't tested so. The cations are in one fixed quasi-random arrangement. Coordinations are Hoppe's effective ones, with their weighted bond lengths. The dopants' and vacancies' sites aren't searched again in the reversed state, so it can differ in energy. Uniform reversal is a climbing elastic band on which the rows of anions along c are held in step, as is the ions' net shift along a and b. The atoms are otherwise free. A barrier is its top over the starting state. That top wasn't tested for a second unstable direction, so a lower way may lie beside it. The polarisation is half the charge that a reversal moves along c, by Berry phases. Those phases, and the images' and the reversed state's energies, are at (¼, ¼, ¼). The steepest slope is the field along c at which the band's own path would run downhill throughout. Nothing is relaxed in a field, so it only estimates the intrinsic coercive field. Real films switch by nuclei and moving walls, at lower fields. The free path holds no atoms, and its barrier depends on the cell's size. It was searched with PET-MAD, on which its way between the saddles rests. The other methods have only the saddle that is highest in the main one.", "known_errors": ["The checks against measurements give mean differences, for r²SCAN+rVV10 unless another method is named. Our marks were set beforehand. A value's is in brackets, and changes between compositions or stresses have to be within 50% of their size, with 80% going the right way.", "The polarisation by the tetragonal route, against spontaneous ones inferred from Y-doped HfO2 films: 12% off on 3 values (mark 20%). This met our marks.", "That polarisation, against √3 times the remanent one of (111) HfO2 films with Ce, Y or Zr: 2.1 times as large on 5 values (mark 20%); the changes are 46% off; 2 of 2 go the right way. This missed our marks. A remanent value counts only the part of a film that is polar and switches.", "The steepest slope of a uniform reversal's energy against its polarisation, on the route where it's least, against the coercive fields along c of (111) HfO2 films with Ce, Y or Zr: 7.7 times as large on 5 values (mark 50%). This missed our marks. Films switch by nuclei and moving walls.", "Barriers have no measured values. Other dopants weren't checked, nor the effects of vacancies or strain.", "VASP's r²SCAN+rVV10 differs by 4% on 22 barriers (of 74 meV per formula unit on average).", "In undoped crystals, on 24 barriers (of 106 meV per formula unit on average), the differences from the RPA are 5% for r²SCAN+rVV10, 7% for r²SCAN, 5% for PBEsol, 9% for LDA and 12% for HSE06.", "The free path is searched twice, the second time harder, and the lower sound one is kept. ", "Our DFT code warns that the Berry phases' mesh is coarse, but 2×2×4 k-points changed 15 polarisations by 0.3% at most.", "Another quasi-random arrangement of the dopants changed 48 uniform barriers by 11% on average, and 37 meV per formula unit at most."], "doubts": ["Some of these results are doubtful; see the notes after them."], "starting_state": {"r²SCAN+rVV10": {"a_b_c_A": [5.409, 4.986, 5.093], "volume_per_cation_site_A3": 34.34, "by_element": {"W": {"coordination": 5.5, "bond_A": 1.898, "bader_charge_e": 3.15}, "Hf": {"coordination": 6.2, "bond_A": 2.109, "bader_charge_e": 2.73}, "Zr": {"coordination": 6.1, "bond_A": 2.117, "bader_charge_e": 2.69}, "O": {"coordination": 2.8, "bond_A": 2.064, "bader_charge_e": -1.3}}, "mean_anion_shifts_from_fluorite_A": {"tetragonal_along_a": 0.436, "polar_along_c": 0.177, "antipolar_along_c": 0.312}}, "gap_eV": {"r²SCAN+rVV10": 2.85, "HSE06": 3.89}}, "uniform_reversal": {"by the tetragonal structure": {"motion": "The threefold oxygens go back through their fluorite sites, and the same layers end polar.", "barrier_meV_per_formula_unit": {"r²SCAN+rVV10": 68.1, "r²SCAN": 92.6, "PBEsol": 62.1, "HSE06": 85.0}, "polarisation_uC_per_cm2": {"r²SCAN+rVV10": 37.7, "r²SCAN": 33.9, "PBEsol": 38.4, "LDA": 43.2}, "steepest_slope_as_a_field_there_and_back_MV_per_cm": {"r²SCAN+rVV10": [28.9, 28.7], "r²SCAN": [17.2, 29.5], "PBEsol": [28.4, 26.8], "LDA": [24.3, 19.8]}, "reversed_state's_energy_meV_per_formula_unit": {"r²SCAN+rVV10": 24.1, "r²SCAN": 33.3, "PBEsol": 22.0, "LDA": 9.4}, "r²SCAN+rVV10": {"tetragonal_minimum": "a distorted one, in which only 42% of the Hf and Zr that could have eight bonds keep them", "anions'_mean_travel_against_the_cations_A": 0.428, "effective_charge_of_an_anion_over_that_travel_e": -1.89, "images": {"charge_switched_uC_per_cm2": [0.0, 4.6, 9.5, 15.6, 21.8, 29.1, 36.7, 41.0, 48.1, 51.9, 56.4, 63.3, 68.9, 72.1, 75.4], "energy_meV_per_formula_unit": [0.0, 6.1, 20.0, 29.1, 23.9, 10.1, 18.3, 38.5, 56.3, 66.0, 67.8, 64.0, 55.6, 36.2, 24.1], "largest_force_left_eV_per_A": 0.07}}, "top": {"r²SCAN+rVV10": {"a_b_c_A": [5.238, 5.064, 5.056], "volume_per_cation_site_A3": 33.53, "by_element": {"W": {"coordination": 5.5, "bond_A": 1.923, "bader_charge_e": 3.12}, "Hf": {"coordination": 6.2, "bond_A": 2.109, "bader_charge_e": 2.73}, "Zr": {"coordination": 6.4, "bond_A": 2.133, "bader_charge_e": 2.69}, "O": {"coordination": 2.9, "bond_A": 2.079, "bader_charge_e": -1.29}}, "mean_anion_shifts_from_fluorite_A": {"tetragonal_along_a": 0.326, "polar_along_c": -0.133, "antipolar_along_c": -0.113}}, "gap_eV": {"r²SCAN+rVV10": 2.77, "HSE06": 3.79}}}, "with the layers changing roles": {"motion": "The spacer layers turn polar as the polar ones turn into spacers. Halfway is the Pbcn structure, or the tetragonal one where the antipolar shift vanishes.", "barrier_meV_per_formula_unit": {"r²SCAN+rVV10": 52.7, "PBEsol": 48.1, "HSE06": 63.4}, "polarisation_uC_per_cm2": {"r²SCAN+rVV10": 42.0, "PBEsol": 41.7, "LDA": 47.6}, "steepest_slope_as_a_field_there_and_back_MV_per_cm": {"r²SCAN+rVV10": [13.6, 4.1], "PBEsol": [10.9, 4.2], "LDA": [9.4, 7.2]}, "reversed_state's_energy_meV_per_formula_unit": {"r²SCAN+rVV10": 41.4, "PBEsol": 37.7}, "antipolar_shift_near_halfway_A": {"r²SCAN+rVV10": 0.21, "PBEsol": 0.21, "LDA": 0.2}, "r²SCAN+rVV10": {"anions'_mean_travel_against_the_cations_A": 0.461, "effective_charge_of_an_anion_over_that_travel_e": -1.95, "images": {"charge_switched_uC_per_cm2": [0.0, 0.9, 1.4, 2.8, 3.5, 1.6, 10.8, 23.6, 37.1, 48.4, 61.0, 73.2, 84.0], "energy_meV_per_formula_unit": [0.0, 0.6, 1.4, 4.1, 7.9, 0.7, 19.5, 34.9, 37.4, 46.3, 52.6, 48.7, 41.4], "largest_force_left_eV_per_A": 0.08}}, "top": {"r²SCAN+rVV10": {"a_b_c_A": [5.31, 5.02, 5.08], "volume_per_cation_site_A3": 33.86, "by_element": {"W": {"coordination": 5.6, "bond_A": 1.924, "bader_charge_e": 3.13}, "Hf": {"coordination": 5.9, "bond_A": 2.098, "bader_charge_e": 2.73}, "Zr": {"coordination": 6.3, "bond_A": 2.122, "bader_charge_e": 2.68}, "O": {"coordination": 2.8, "bond_A": 2.067, "bader_charge_e": -1.29}}, "mean_anion_shifts_from_fluorite_A": {"tetragonal_along_a": 0.379, "polar_along_c": -0.158, "antipolar_along_c": 0.241}}, "gap_eV": {"r²SCAN+rVV10": 2.95, "HSE06": 4.0}}}, "across the cation planes": {"motion": "The threefold oxygens go on through a plane of cations, by the Pbcm structure. That moves charge the opposite way to the other two routes.", "barrier_meV_per_formula_unit": {"r²SCAN+rVV10": 184.5, "r²SCAN": 179.8, "PBEsol": 180.7, "LDA": 154.1, "HSE06": 231.4}, "polarisation_uC_per_cm2": {"r²SCAN+rVV10": 83.8, "r²SCAN": 86.2, "PBEsol": 83.1, "LDA": 78.9}, "steepest_slope_as_a_field_there_and_back_MV_per_cm": {"r²SCAN+rVV10": [19.6, 17.0], "r²SCAN": [35.7, 14.6], "PBEsol": [26.6, 23.8], "LDA": [20.1, 30.7]}, "reversed_state's_energy_meV_per_formula_unit": {"r²SCAN+rVV10": -0.1, "r²SCAN": 7.0, "PBEsol": 0.4, "LDA": -11.7}, "r²SCAN+rVV10": {"anions'_mean_travel_against_the_cations_A": 0.87, "effective_charge_of_an_anion_over_that_travel_e": -2.06, "images": {"charge_switched_uC_per_cm2": [0.0, 6.8, 16.3, 27.8, 41.6, 58.9, 73.5, 76.6, 75.2, 100.0, 123.2, 139.6, 150.5, 159.1, 167.6], "energy_meV_per_formula_unit": [0.0, 6.3, 23.3, 53.7, 106.2, 172.4, 184.2, 184.1, 184.2, 159.0, 101.9, 58.3, 27.9, 7.9, -0.1], "largest_force_left_eV_per_A": 0.06}}, "top": {"r²SCAN+rVV10": {"a_b_c_A": [5.278, 4.935, 5.03], "volume_per_cation_site_A3": 32.76, "by_element": {"W": {"coordination": 5.5, "bond_A": 1.915, "bader_charge_e": 3.1}, "Hf": {"coordination": 6.3, "bond_A": 2.117, "bader_charge_e": 2.71}, "Zr": {"coordination": 6.1, "bond_A": 2.124, "bader_charge_e": 2.67}, "O": {"coordination": 2.8, "bond_A": 2.073, "bader_charge_e": -1.29}}, "mean_anion_shifts_from_fluorite_A": {"tetragonal_along_a": 0.374, "polar_along_c": 0.564, "antipolar_along_c": 0.576}}, "gap_eV": {"r²SCAN+rVV10": 2.29, "HSE06": 3.28}}}}, "easiest_uniform_route": {"r²SCAN+rVV10": "with the layers changing roles", "PBEsol": "with the layers changing roles", "HSE06": "with the layers changing roles"}, "lowest_free_path_found": {"search": "PET-MAD relaxed 14 paths, towards 3 reversed states. The one that was kept, by its r²SCAN+rVV10 top, began as the route by the tetragonal structure, taken as a moving front. It has 2 high summits in PET-MAD, of which r²SCAN+rVV10 refined 1.", "barrier_meV_per_formula_unit": {"r²SCAN+rVV10": 45.7, "PBEsol": 40.5, "LDA": 24.9, "HSE06": 57.6}, "r²SCAN+rVV10": {"barrier_eV_per_cell": 1.46, "barrier_over_the_lowest_uniform_one": 0.87, "rows_of_oxygen_at_the_top": {"under a fifth of the way": 1, "on their way": 6, "over four fifths of the way": 1}}, "top": {"r²SCAN+rVV10": {"a_b_c_A": [5.252, 5.056, 5.073], "volume_per_cation_site_A3": 33.67, "by_element": {"W": {"coordination": 5.1, "bond_A": 1.895, "bader_charge_e": 3.12}, "Hf": {"coordination": 6.3, "bond_A": 2.119, "bader_charge_e": 2.73}, "Zr": {"coordination": 6.3, "bond_A": 2.13, "bader_charge_e": 2.69}, "O": {"coordination": 2.8, "bond_A": 2.076, "bader_charge_e": -1.29}}, "mean_anion_shifts_from_fluorite_A": {"tetragonal_along_a": 0.331, "polar_along_c": -0.035, "antipolar_along_c": -0.058}}, "gap_eV": {"r²SCAN+rVV10": 2.73, "HSE06": 3.76}}}, "changes": {"from": "Hf0.5Zr0.5O2, stress-free", "the barrier to uniform reversal by the tetragonal structure, in meV per formula unit": {"r²SCAN+rVV10": 5.9, "r²SCAN": 31.5, "PBEsol": 2.9, "HSE06": 25.6, "methods_agree_on_the_sign": "no"}, "the barrier to uniform reversal with the layers changing roles, in meV per formula unit": "Not compared, as the two cases' bands pass by different structures halfway.", "the barrier to uniform reversal across the cation planes, in meV per formula unit": {"r²SCAN+rVV10": 36.3, "r²SCAN": 18.0, "PBEsol": 28.3, "LDA": 5.8, "HSE06": 49.9, "methods_agree_on_the_sign": "yes"}, "the barrier on the lowest free path found, in meV per formula unit": {"methods_agree_on_the_sign": "yes among these, but there is no value in r²SCAN", "note": "The two paths lead to different reversed states, by different routes, which the methods can rank differently."}, "the polarisation that reverses by the tetragonal structure, in μC/cm²": {"r²SCAN+rVV10": -16.1, "r²SCAN": -18.1, "PBEsol": -16.1, "LDA": -13.5, "methods_agree_on_the_sign": "yes"}, "the polarisation that reverses across the cation planes, in μC/cm²": {"r²SCAN+rVV10": 16.5, "r²SCAN": 17.7, "PBEsol": 16.1, "LDA": 12.2, "methods_agree_on_the_sign": "yes"}}, "r²SCAN+rVV10_structure_at_the_top_with_the_layers_changing_roles": {"cell_A": [[10.62, 0.0, 0.0], [0.0, 10.041, 0.0], [0.0, 0.0, 10.161]], "fractional_positions": {"W": "0.0138 0.9834 0.0385; 0.2207 0.5048 0.2695; 0.5344 0.4927 0.5073; 0.4794 0.7681 0.7835", "Hf": "0.0161 0.9905 0.5191; 0.9725 0.2529 0.7771; 0.0104 0.5042 0.5217; 0.2768 0.2354 0.5162; 0.2709 0.7455 0.5192; 0.4666 0.2611 0.7783; 0.5083 0.4840 0.0376; 0.4976 0.7522 0.2559; 0.7216 0.0019 0.7743; 0.7524 0.2656 0.0251; 0.7713 0.2395 0.5059; 0.7672 0.7621 0.0301", "Zr": "0.0036 0.2473 0.2736; 0.0048 0.4915 0.0259; 0.9775 0.7602 0.7793; 0.2440 0.9833 0.2818; 0.2272 0.9977 0.7741; 0.2649 0.2609 0.0358; 0.2220 0.4855 0.7750; 0.2621 0.7576 0.0214; 0.5172 0.0126 0.0328; 0.5132 0.0139 0.4904; 0.7459 0.9867 0.2818; 0.7515 0.5036 0.2561; 0.7301 0.4948 0.7677; 0.7729 0.7537 0.5166", "O": "0.1692 0.1020 0.1167; 0.1008 0.1066 0.3726; 0.1682 0.1097 0.6199; 0.0561 0.0899 0.8735; 0.1139 0.3712 0.1563; 0.1802 0.3625 0.3890; 0.0784 0.3792 0.6611; 0.1274 0.3543 0.9059; 0.1710 0.6034 0.1159; 0.0879 0.5857 0.3522; 0.1754 0.5994 0.6050; 0.0712 0.6064 0.8709; 0.1100 0.8714 0.1433; 0.1567 0.8661 0.4161; 0.0921 0.8701 0.6589; 0.1356 0.8695 0.9077; 0.4225 0.1669 0.0927; 0.3547 0.1092 0.3852; 0.4226 0.1372 0.6228; 0.3087 0.1559 0.8619; 0.3483 0.4202 0.1551; 0.4209 0.3896 0.4315; 0.3252 0.3621 0.6613; 0.3781 0.4025 0.9013; 0.4213 0.6590 0.0936; 0.3263 0.6285 0.3427; 0.4372 0.6275 0.5955; 0.3177 0.6673 0.8411; 0.3644 0.8931 0.1444; 0.4000 0.8613 0.3944; 0.3412 0.8603 0.6625; 0.3952 0.8902 0.8968; 0.6861 0.0954 0.0937; 0.6133 0.1128 0.3628; 0.6723 0.0958 0.6058; 0.5614 0.1014 0.8525; 0.6248 0.3714 0.1437; 0.6773 0.3955 0.4201; 0.5771 0.3777 0.6488; 0.6250 0.3691 0.8958; 0.6517 0.6199 0.1157; 0.5739 0.5990 0.3573; 0.6762 0.5994 0.6035; 0.5532 0.6167 0.8447; 0.6189 0.8697 0.1563; 0.6391 0.8567 0.4045; 0.5749 0.8579 0.6620; 0.6280 0.8565 0.9002; 0.9396 0.1383 0.1003; 0.8500 0.1457 0.3496; 0.9223 0.1404 0.6137; 0.8095 0.1567 0.8572; 0.8689 0.3713 0.1540; 0.9236 0.3678 0.4081; 0.8336 0.3730 0.6512; 0.8783 0.3946 0.8998; 0.8916 0.6278 0.0991; 0.8329 0.6309 0.3744; 0.9249 0.6481 0.6163; 0.8069 0.6608 0.8525; 0.8722 0.9031 0.1425; 0.8786 0.9027 0.4180; 0.8369 0.8767 0.6718; 0.8961 0.8946 0.9158"}}, "notes_on_the_results": {"doubts": ["The cell that is listed as the polar phase is strongly distorted, and lies 25% of the way to the monoclinic phase. The other energies count from it.", "In r²SCAN, the reversed state of the route with the layers changing roles relaxed to a structure nearer to the Pbcn phase. It ended 0.38 Å rms from the pure Pbcn phase, with 4 atoms over 0.7 Å from its sites, and 42% of the way to the polar phase.", "In r²SCAN+rVV10 the band across the cation planes turns sharply at its highest image, which thus wasn't climbing when the band ended. So that barrier is only that image's height, and may be no saddle's.", "In r²SCAN no saddle was found near the free path's top, so it has no value there."]}, "run_times": ["tighter r²SCAN+rVV10 relaxations of the phases in our DFT code, 15 runs (94 atoms): 81 to 266 s each on 8 vCPUs (Intel Xeon).", "one route's r²SCAN+rVV10 relaxations and elastic bands in our DFT code, with starts and steps from PET-MAD, 4 runs (94 atoms): 1,239 to 2,080 s each on 8 vCPUs (AMD EPYC).", "a search for paths with PET-MAD, and its r²SCAN+rVV10 saddles in our DFT code, 2 runs (94 atoms): 1,944 to 3,893 s each on 16 vCPUs (AMD EPYC).", "r²SCAN+rVV10 single points in our DFT code, with a search for lower electronic states and Bader charges (94 atoms): 1,042 s on 16 vCPUs (AMD EPYC).", "the phases, bands and saddle relaxed again in r²SCAN, in our DFT code, with steps from PET-MAD (94 atoms): 11,437 s on 8 vCPUs (AMD EPYC).", "tighter r²SCAN relaxations of the phases in our DFT code (94 atoms): 695 s on 8 vCPUs (Intel Xeon).", "r²SCAN single points in our DFT code, with a search for lower electronic states (94 atoms): 354 s on 16 vCPUs (AMD EPYC).", "the phases, bands and saddle relaxed again in PBEsol, in our DFT code, with steps from PET-MAD (94 atoms): 3,368 s on 8 vCPUs (AMD EPYC).", "tighter PBEsol relaxations of the phases in our DFT code (94 atoms): 438 s on 8 vCPUs (Intel Xeon).", "PBEsol single points in our DFT code, with a search for lower electronic states (94 atoms): 121 s on 16 vCPUs (AMD EPYC).", "the phases, bands and saddle relaxed again in LDA, in our DFT code, with steps from PET-MAD (94 atoms): 5,213 s on 8 vCPUs (AMD EPYC).", "tighter LDA relaxations of the phases in our DFT code (94 atoms): 391 s on 8 vCPUs (Intel Xeon).", "LDA single points in our DFT code, with a search for lower electronic states (94 atoms): 98 s on 16 vCPUs (AMD EPYC).", "HSE06 single points in our DFT code, with a search for lower electronic states (94 atoms): 80 s on one H200.", "r²SCAN+rVV10 single points in our DFT code, with a search for lower electronic states and Berry phases (94 atoms): 1,437 s on 16 vCPUs (AMD EPYC).", "r²SCAN single points in our DFT code, with a search for lower electronic states and Berry phases (94 atoms): 1,511 s on 16 vCPUs (AMD EPYC).", "PBEsol single points in our DFT code, with a search for lower electronic states and Berry phases (94 atoms): 455 s on 16 vCPUs (AMD EPYC).", "LDA single points in our DFT code, with a search for lower electronic states and Berry phases (94 atoms): 394 s on 16 vCPUs (AMD EPYC).", "r²SCAN+rVV10 single points in our DFT code, with a search for lower electronic states, 2 runs (94 atoms): 160 to 163 s each on 16 vCPUs (AMD EPYC)."]}